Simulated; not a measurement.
{"formula": "La2Rh2Al", "space_group": "Cmce", "property": "Bader charges", "method": {"name": "r²SCAN, with Bader's analysis of the density", "program": "our DFT code", "known_error": "In our tests on over 100 crystals, our DFT code's and VASP's mean charges of an element differed by 0.01 e in the median, and by about 0.3 e at most, in perchlorates, where our DFT code's match a calculation with all the electrons."}, "notes": ["A Bader charge is not an oxidation state: in a salt it's usually smaller, and in an alloy it also counts how the atoms share the space.", "Our own script averages the atoms' charges, and gives any maximum of the density on a bond between two like atoms of a non-metal or metalloid to those atoms.", "Electrons between the atoms, as in an electride, count as an atom's unless the density has a maximum there."], "caution": "The crystal's structure or ground state is in some doubt; see the notes after the results.", "values": {"mean_charges_e": {"La": 1.27, "Rh": -1.82, "Al": 1.09}, "mean_basin_volumes_Å3": {"La": 22.9, "Rh": 26.5, "Al": 13.1}}, "structure": {"cell": {"a": 5.983, "b": 10.61, "c": 7.045}, "sites": [["La", "8f", 0, 0.16, 0.4153], ["Rh", "8e", 0.25, 0.3998, 0.25], ["Al", "4a", 0, 0, 0]], "relaxed_in": "r²SCAN", "starting_structure": "a calculated one, made by putting other elements into a structure from the Materials Project or the Crystallography Open Database and relaxing it with the learned potential PET-OMat"}, "ground_state": {"method": "r²SCAN", "program": "our DFT code", "energy_above_hull_meV_per_atom": 19, "magnetic_order": "none"}, "notes_on_the_results": {"notes": ["The remaining notes are on the crystal's structure and ground state.", "Another structure of this formula, one from Alexandria in space group C2/c, lies 17 meV per atom below the crystal."]}, "run_times": {"this_property": ["Our DFT code, r²SCAN single point with Bader charges (10 atoms, 480 k-points): 40 s on 4 vCPUs (AMD EPYC)."]}}